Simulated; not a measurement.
{"formula": "ScZr2TiO", "space_group": "P4/mmm", "property": "altermagnetism and spin splitting", "method": {"name": "r²SCAN", "program": "dft", "known_error": "Its classing of a given order agreed with a second analysis for all 137 antiferromagnets in our tests, so it is as sure as the calculated order and structure."}, "notes": ["These values belong to the calculated collinear order, which may well not be the real one, and another order would have others.", "The remaining notes are on the crystal's structure and ground state.", "r²SCAN can give a metal moments that are too large, or that the real one lacks, and can choose the wrong order."], "structure": {"cell": {"a": 4.538, "c": 4.315}, "sites": [["Sc", "1a", 0, 0, 0], ["Zr", "2e", 0, 0.5, 0.5], ["Ti", "1c", 0.5, 0.5, 0], ["O", "1b", 0, 0, 0.5]], "relaxed_in": "r²SCAN", "starting_structure": "a calculated one from the Alexandria database"}, "values": {"is_altermagnet": false, "largest_spin_moment_within_a_sphere_μB": 0.96}, "ground_state": {"method": "r²SCAN", "program": "dft", "energy_above_hull_meV_per_atom": 92, "magnetic_order": "antiferromagnetic"}, "notes_on_the_results": {"notes": ["In the calculated order, spins are opposed in all of the Ti–Ti pairs at 4.31 Å and in all at 4.54 Å. The real crystal's pattern can be another.", "It isn't an altermagnet, since a translation takes one spin's atoms to the other's, which makes the two spins' bands the same at every k-point. None of the orders that were searched is one."]}}